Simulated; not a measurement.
{"formula": "HfZrSb", "space_group": "I4/mmm", "property": "plasma frequency and Fermi velocity", "method": {"name": "r²SCAN", "program": "The DFT code and BoltzTraP2 26.3.1", "known_error": "In our tests on 28 metals, its plasma frequencies missed the measured ones by 13% in the median and were mostly too high, most of all in the magnets Fe and FeSn, at 1.7 and 2.6 times the measured."}, "notes": ["BoltzTraP2 interpolated the bands from 351 irreducible k-points. The sums over the Fermi surface are at 300 K, without spin–orbit coupling. The plasma frequency is Drude's, unscreened. All electrons are taken to have one mean free path λ, which isn't calculated. Correlations that make electrons heavier are left out."], "values": {"plasma_frequency_eV": 3.93, "rms_fermi_velocity_1e5_m_per_s": 4.84, "resistivity_times_mean_free_path_1e-16_ohm_m2": 16.1, "lowest_plasma_frequency_eV": 2.96, "highest_plasma_frequency_eV": 4.34, "resistivity_times_mean_free_path_along_best_axis_1e-16_ohm_m2": 13.6, "resistivity_times_mean_free_path_along_worst_axis_1e-16_ohm_m2": 25.4}, "structure": {"cell": {"a": 4.136, "c": 15.623}, "sites": [["Hf", "4e", 0, 0, 0.1741], ["Zr", "4c", 0, 0.5, 0], ["Sb", "4e", 0, 0, 0.359]], "relaxed_in": "r²SCAN", "starting_structure": "a calculated one from the Alexandria database"}, "ground_state": {"method": "r²SCAN", "program": "dft", "energy_above_hull_meV_per_atom": 61, "magnetic_order": "none"}, "notes_on_the_results": {"notes": ["The plasma frequency is 4.34 eV in the ab plane and 2.96 along c, with a root mean square of 3.93. On their own k-mesh, these sums have 0.56 states per eV and atom at the Fermi level.", "The resistivity times λ is 13.6 × 10⁻¹⁶ Ω m² in the ab plane and 25.4 along c, with a harmonic mean of 16.1.", "The remaining notes are on the crystal's structure and ground state.", "Another structure of this formula, one from Alexandria in space group Pnma, lies 57 meV per atom below the crystal."]}, "run_times": {"this_property": ["r²SCAN single point with band energies, 2 runs (6 atoms, 400 k-points): 21 s (bands at 60 k-points) and 35 s (bands at 161 k-points) on 4 vCPUs (Intel Xeon).", "r²SCAN single point with band energies, 3 runs (6 atoms, 400 k-points): from 11 s (bands at 351 k-points) to 31 s (bands at 320 k-points) on 16 vCPUs (Intel Xeon), summing to 58 s.", "BoltzTraP2, band interpolation and Boltzmann transport, 3 runs (6 atoms, 5 bands): from 5 s (60 irreducible k-points) to 5 s (351 irreducible k-points) on 4 vCPUs (AMD EPYC), summing to 15 s.", "Together these used 20 vCPU-minutes."]}}